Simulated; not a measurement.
{"material": "amorphous SiO₂/largely crystalline HfO₂ with an oxide layer of 75% Ta and 25% Be", "family": "dipole layers between amorphous silica and largely crystalline hafnia", "design": {"dopant": "Ta", "codopant": "Be", "share": 25}, "added_cations_1e14_per_cm2": {"Be": 1.81, "Ta": 5.44}, "method": "Learned potentials made this structure. NEP89 quenched the two films, and PET-MAD relaxed them, and then, with every mass set to 25 u, melted the middle of the stack at 5000 K, held it at 3200 K for 4.5 ps, cooled it to 1400 K in 9 ps and then to 100 K, and relaxed it. r²SCAN at 500 eV (PAW, Γ point, dipole correction) then relaxed it for up to 12 steps, towards 0.12 eV/Å. Atoms tagged 0 stayed where the potentials put them, and those tagged 2 moved as one body. The undoped stacks' and crystalline oxides' values were calculated beforehand in the DFT code, with the same PAW files. A threshold shift is the vacuum step of a blank, which is the same stack with a layer of HfO₂, less this stack's.", "check_against_measurements": "This method missed its check: for six elements, differences between mean shifts were 0.32 V off, where 0.25 was allowed and predicting no change gives 0.44. That supports a large change's direction, and not its size. The other quantities are unchecked. No measured shift was compared for Be.", "limits": "There is no silicon channel, gate metal or fixed charge, and the layer was put at the interface by hand. The potentials have no explicit long-range electrostatics. PET-MAD's energies favour large dipoles more than r²SCAN's do, so it probably exaggerates differences between layers. The slab's free faces can set its gap. The melt's height is fixed by an assumed volume for each oxide, which the added thickness mostly repeats.", "note": "This is one small glass. Its step scatters from glass to glass by 0.6 to 1.2 V, depending on the layer, so only the mean of many is a prediction. A state's shares are as the DFT code divides it among the atoms, and another division would give other shares.", "zero_of_the_shifts": "The blank only adds HfO₂ to HfO₂, which should shift nothing, yet its vacuum step lies 0.26 ± 0.05 V from that of the stack with no layer, for an unknown cause. So the zero of these shifts is unsure by about that much, and those from the blank were mostly more negative than the measured ones. This layer's mean shift is negative from the blank and positive from the stack with no layer, so the calculation doesn't show which way it moves a threshold.", "threshold_shift_of_all_cells_V": {"mean": -0.051, "standard_error": 0.069, "cells": 128, "mean_from_the_stack_with_no_layer": 0.214}, "r2SCAN": {"vacuum_step_hafnia_less_silica_eV": -1.609, "slab_gap_eV": 4.265, "highest_filled_state_shares": {"Si": 0.01, "O": 0.95, "Hf": 0.01, "Ta": 0.02, "Be": 0.01}, "lowest_empty_state_shares": {"Si": 0.0, "O": 0.33, "Hf": 0.05, "Ta": 0.61, "Be": 0.01}, "threshold_shift_V": -0.308, "largest_force_left_eV_per_angstrom": 0.203, "dopants": {"Be": {"effective_coordination_number": 2.96, "oxygen_bond_angstrom": 1.548, "share_of_its_oxygens_on_Si": 0.0, "share_of_its_oxygens_on_Hf": 0.5}, "Ta": {"effective_coordination_number": 4.52, "oxygen_bond_angstrom": 1.91, "share_of_its_oxygens_on_Si": 0.17, "share_of_its_oxygens_on_Hf": 0.42}}, "Si_O_Si_bridges": 46, "oxygens_on_one_Si": 4, "O_O_bonds": 0}, "structure_from_the_learned_potentials": {"cell_angstrom": [10.5, 10.5, 29.0], "elements": "Si Si O O Si O Si O O O O O Si O O O Si O O O O Si O O Si O O O O O Si O O O O O O Si O O Si O O O Si O O O O O O Si O Si O O O Si O Si Si O Si Si Si Si Si O Si O Si O O O O Hf O Hf O O Hf O O Hf Hf Hf O Hf Hf O Hf O O O O O O O O Hf Hf O O O Hf Hf O Hf O O O O O Hf O O Hf Hf O O O Hf O O O O O Hf O O O Hf Hf O O O O Hf Hf Hf O O O O O Ta Be Ta O O O O O Ta Ta O O O O Be O O Ta O O O O O Ta", "tags": "1110110010101001010011110011100110001110111001110010000001111010000001102221222211111211211112222121222122122211211222111121112111222122112121211111111111111111111111111", "positions_angstrom": [[10.381, 7.326, 11.341], [9.793, 4.385, 11.279], [9.855, 7.498, 9.809], [8.092, 8.083, 7.634], [0.183, 2.767, 8.971], [9.244, 8.164, 12.158], [3.524, 4.917, 7.659], [3.116, 3.634, 6.715], [1.562, 10.156, 10.211], [4.098, 6.416, 5.167], [4.149, 3.324, 11.242], [0.769, 2.7, 5.738], [0.946, 0.839, 11.151], [2.774, 8.664, 6.137], [2.64, 6.227, 7.3], [7.61, 1.37, 9.602], [5.498, 5.743, 5.799], [0.114, 4.099, 9.893], [1.29, 6.825, 5.211], [4.812, 10.078, 5.731], [3.521, 8.43, 10.275], [4.228, 4.78, 10.516], [10.327, 5.788, 11.835], [3.865, 0.565, 10.525], [6.309, 0.128, 5.925], [5.06, 5.32, 7.306], [3.808, 7.941, 12.918], [3.483, 5.964, 11.309], [3.347, 4.566, 9.186], [6.863, 2.955, 7.369], [2.055, 2.389, 6.694], [5.21, 2.197, 9.113], [2.134, 1.6, 11.992], [10.346, 6.828, 7.552], [1.585, 2.335, 8.252], [8.13, 5.674, 8.647], [3.847, 2.505, 14.215], [7.281, 0.801, 11.105], [5.886, 1.433, 11.598], [6.619, 6.899, 5.743], [9.538, 1.839, 12.968], [9.092, 2.004, 14.488], [7.352, 7.134, 10.519], [3.594, 10.123, 8.166], [2.75, 7.057, 5.906], [8.187, 4.545, 10.992], [5.775, 5.098, 10.127], [7.315, 9.687, 11.138], [6.418, 1.572, 5.166], [9.166, 7.465, 5.312], [8.243, 1.459, 12.154], [3.431, 10.082, 6.56], [10.021, 4.987, 5.801], [7.791, 7.989, 6.026], [2.642, 0.963, 6.196], [6.151, 4.342, 5.192], [6.517, 0.387, 7.51], [3.044, 7.514, 11.558], [1.421, 7.736, 11.646], [3.121, 9.905, 9.727], [4.704, 1.918, 10.634], [9.66, 3.036, 7.721], [7.312, 5.572, 10.079], [9.029, 7.041, 8.473], [10.364, 6.546, 5.942], [6.956, 3.012, 5.735], [6.589, 1.735, 8.396], [8.534, 3.008, 5.339], [9.867, 3.431, 6.146], [10.083, 3.258, 12.392], [7.671, 8.209, 11.699], [7.341, 9.453, 5.473], [5.936, 7.415, 23.828], [8.328, 9.164, 21.82], [3.129, 0.414, 23.775], [5.348, 3.854, 18.392], [5.607, 2.165, 22.017], [9.745, 0.411, 22.306], [5.936, 0.415, 23.828], [3.079, 9.165, 21.818], [0.067, 7.306, 18.061], [1.291, 2.233, 18.194], [1.656, 3.967, 20.038], [2.73, 2.155, 19.727], [0.209, 3.904, 18.629], [7.08, 9.164, 23.405], [1.635, 7.502, 19.545], [7.978, 2.18, 19.708], [4.494, 7.414, 22.301], [4.214, 7.778, 15.872], [2.65, 9.258, 19.753], [3.997, 8.965, 18.25], [6.875, 7.417, 19.995], [5.607, 5.664, 22.016], [3.078, 2.166, 21.819], [0.687, 0.411, 23.831], [3.078, 5.668, 21.819], [9.238, 2.5, 18.112], [8.377, 3.915, 23.78], [8.06, 5.709, 19.785], [1.832, 5.662, 23.406], [5.936, 3.916, 23.83], [0.357, 9.163, 22.018], [1.151, 2.237, 14.778], [7.081, 5.664, 23.406], [1.832, 2.162, 23.406], [6.818, 5.91, 17.961], [7.081, 2.163, 23.406], [0.686, 3.912, 23.834], [3.127, 3.914, 23.774], [4.218, 5.71, 18.259], [4.174, 7.391, 20.211], [8.328, 2.165, 21.822], [5.413, 7.45, 18.57], [6.582, 9.14, 18.153], [3.128, 7.415, 23.777], [9.744, 7.412, 22.306], [4.495, 3.915, 22.302], [4.174, 0.369, 20.082], [9.432, 3.919, 20.23], [4.52, 0.068, 16.494], [2.806, 5.707, 19.711], [0.356, 5.662, 22.019], [8.213, 4.04, 16.033], [4.835, 5.584, 13.906], [9.433, 7.301, 20.104], [0.356, 2.163, 22.021], [5.399, 0.43, 18.39], [4.169, 3.952, 20.145], [1.579, 0.432, 20.01], [0.688, 7.412, 23.831], [1.833, 9.161, 23.405], [9.744, 3.912, 22.307], [1.736, 9.892, 17.715], [8.377, 7.415, 23.781], [8.377, 0.413, 23.779], [6.693, 2.103, 18.003], [8.067, 9.174, 19.665], [4.496, 0.416, 22.303], [0.076, 0.528, 18.276], [5.606, 9.165, 22.015], [6.904, 0.423, 19.896], [8.328, 5.666, 21.821], [6.879, 3.97, 19.777], [9.407, 0.532, 20.026], [5.315, 7.685, 14.144], [2.114, 6.06, 16.65], [7.969, 5.87, 16.377], [5.298, 4.048, 16.354], [6.749, 6.741, 15.324], [1.422, 5.467, 17.97], [0.056, 0.586, 12.539], [9.657, 9.082, 18.358], [2.362, 1.369, 13.906], [4.136, 4.285, 14.958], [9.329, 0.552, 16.681], [2.463, 10.148, 14.823], [6.71, 7.687, 12.859], [4.152, 2.201, 18.288], [5.629, 0.124, 15.385], [9.43, 7.021, 16.31], [2.632, 5.047, 15.652], [8.247, 1.987, 16.167], [1.729, 7.575, 16.672], [5.602, 9.488, 14.395], [9.357, 5.507, 18.211], [6.736, 1.157, 15.573], [10.465, 1.602, 10.092], [3.013, 9.176, 16.383]]}, "structure_after_r2SCAN": {"cell_angstrom": [10.5, 10.5, 29.0], "elements": "Si Si O O Si O Si O O O O O Si O O O Si O O O O Si O O Si O O O O O Si O O O O O O Si O O Si O O O Si O O O O O O Si O Si O O O Si O Si Si O Si Si Si Si Si O Si O Si O O O O Hf O Hf O O Hf O O Hf Hf Hf O Hf Hf O Hf O O O O O O O O Hf Hf O O O Hf Hf O Hf O O O O O Hf O O Hf Hf O O O Hf O O O O O Hf O O O Hf Hf O O O O Hf Hf Hf O O O O O Ta Be Ta O O O O O Ta Ta O O O O Be O O Ta O O O O O Ta", "tags": "1110110010101001010011110011100110001110111001110010000001111010000001102221222211111211211112222121222122122211211222111121112111222122112121211111111111111111111111111", "positions_angstrom": [[10.295, 7.374, 11.34], [9.725, 4.42, 11.21], [9.809, 7.559, 9.801], [8.092, 8.083, 7.634], [0.188, 2.792, 8.961], [9.155, 8.236, 12.143], [3.524, 4.917, 7.659], [3.116, 3.634, 6.715], [1.656, 10.252, 10.236], [4.098, 6.416, 5.167], [4.218, 3.352, 11.254], [0.769, 2.7, 5.738], [1.045, 0.962, 11.124], [2.774, 8.664, 6.137], [2.64, 6.227, 7.3], [7.656, 1.394, 9.567], [5.498, 5.743, 5.799], [0.102, 4.146, 9.859], [1.29, 6.825, 5.211], [4.812, 10.078, 5.731], [3.482, 8.411, 10.23], [4.204, 4.799, 10.511], [10.183, 5.832, 11.812], [4.036, 0.5, 10.604], [6.309, 0.128, 5.925], [5.06, 5.32, 7.306], [3.689, 8.083, 12.871], [3.454, 5.986, 11.312], [3.319, 4.56, 9.187], [6.863, 2.955, 7.369], [2.055, 2.389, 6.694], [5.22, 2.184, 9.134], [2.215, 1.817, 11.868], [10.346, 6.828, 7.552], [1.585, 2.335, 8.252], [8.13, 5.674, 8.647], [3.56, 2.692, 14.248], [7.343, 0.775, 11.047], [6.046, 1.561, 11.616], [6.619, 6.899, 5.743], [9.564, 1.877, 12.948], [8.77, 2.191, 14.31], [7.323, 7.083, 10.59], [3.594, 10.123, 8.166], [2.75, 7.057, 5.906], [8.119, 4.488, 10.929], [5.726, 5.14, 10.073], [7.184, 9.667, 10.992], [6.418, 1.572, 5.166], [9.166, 7.465, 5.312], [8.49, 1.116, 12.059], [3.431, 10.082, 6.56], [10.021, 4.987, 5.801], [7.791, 7.989, 6.026], [2.642, 0.963, 6.196], [6.151, 4.342, 5.192], [6.517, 0.387, 7.51], [2.979, 7.535, 11.522], [1.353, 7.736, 11.616], [3.197, 9.932, 9.744], [4.783, 1.932, 10.684], [9.66, 3.036, 7.721], [7.27, 5.563, 10.051], [9.029, 7.041, 8.473], [10.364, 6.546, 5.942], [6.956, 3.012, 5.735], [6.589, 1.735, 8.396], [8.534, 3.008, 5.339], [9.867, 3.431, 6.146], [10.009, 3.279, 12.295], [7.575, 8.254, 11.68], [7.341, 9.453, 5.473], [5.269, 7.652, 23.891], [7.662, 9.401, 21.884], [2.462, 0.651, 23.839], [4.758, 4.003, 18.47], [4.94, 2.402, 22.08], [9.079, 0.648, 22.37], [5.269, 0.652, 23.892], [2.412, 9.402, 21.882], [-0.23, 7.666, 17.842], [0.685, 2.45, 18.273], [1.038, 4.223, 20.07], [2.118, 2.386, 19.782], [-0.369, 4.154, 18.651], [6.413, 9.401, 23.469], [1.059, 7.68, 19.544], [7.381, 2.42, 19.756], [3.827, 7.652, 22.365], [3.902, 8.035, 15.84], [2.122, 9.418, 19.789], [3.501, 9.182, 18.288], [6.248, 7.624, 20.109], [4.94, 5.901, 22.079], [2.411, 2.402, 21.882], [0.02, 0.648, 23.895], [2.411, 5.905, 21.883], [8.616, 2.698, 18.11], [7.71, 4.152, 23.844], [7.544, 6.004, 19.818], [1.165, 5.898, 23.47], [5.269, 4.152, 23.893], [-0.31, 9.4, 22.082], [0.819, 2.479, 14.542], [6.414, 5.901, 23.47], [1.165, 2.399, 23.47], [6.454, 6.313, 17.95], [6.414, 2.4, 23.47], [0.019, 4.149, 23.898], [2.46, 4.151, 23.838], [3.731, 5.93, 18.328], [3.552, 7.643, 20.253], [7.661, 2.402, 21.885], [4.922, 7.66, 18.627], [6.075, 9.362, 18.244], [2.461, 7.652, 23.841], [9.077, 7.649, 22.37], [3.828, 4.152, 22.366], [3.575, 0.576, 20.166], [8.834, 4.15, 20.245], [4.209, 0.25, 16.547], [2.251, 5.923, 19.738], [-0.311, 5.899, 22.083], [8.008, 4.263, 16.039], [4.594, 5.784, 13.981], [8.768, 7.628, 20.281], [-0.311, 2.4, 22.085], [4.864, 0.633, 18.537], [3.541, 4.151, 20.204], [1.021, 0.602, 20.012], [0.021, 7.649, 23.894], [1.166, 9.398, 23.469], [9.077, 4.149, 22.371], [1.171, 9.885, 17.753], [7.71, 7.652, 23.844], [7.711, 0.65, 23.842], [5.98, 2.321, 18.257], [7.534, 9.369, 19.744], [3.829, 0.653, 22.367], [-0.393, 0.654, 18.375], [4.94, 9.402, 22.079], [6.344, 0.619, 20.018], [7.661, 5.903, 21.885], [6.31, 4.288, 19.778], [8.831, 0.743, 20.063], [5.157, 7.889, 14.141], [1.742, 6.157, 16.635], [7.675, 6.082, 16.431], [4.971, 4.278, 16.452], [6.484, 6.928, 15.325], [0.962, 5.638, 17.92], [0.289, 0.728, 12.642], [9.095, 9.267, 18.353], [2.097, 1.543, 13.829], [3.867, 4.468, 14.993], [9.311, 0.866, 16.528], [2.182, 10.381, 14.867], [6.563, 7.88, 12.864], [3.491, 2.39, 18.326], [5.418, 0.287, 15.538], [9.141, 7.203, 16.193], [2.326, 5.174, 15.651], [8.115, 2.208, 16.059], [1.439, 7.696, 16.582], [5.457, 9.668, 14.518], [8.936, 5.885, 18.27], [6.543, 1.325, 15.806], [10.484, 1.636, 10.098], [2.698, 9.356, 16.393]]}, "run_times": ["melt and quench of 2 cells with the learned potential PET-MAD, 64 runs (169 atoms): 2,091 to 5,476 s each on 4 vCPUs (AMD EPYC, Intel Xeon).", "r²SCAN relaxation, 128 runs (169 atoms): 141 to 1,250 s each on 16 vCPUs (AMD EPYC, Intel Xeon).", "HSE06 single point, 4 runs (169 atoms): 439 to 1,078 s each on 16 vCPUs (AMD EPYC, Intel Xeon)."]}